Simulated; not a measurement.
{"formula": "Ir2Ga9", "space_group": "Pc", "property": "Mössbauer parameters", "of": {"nucleus": "193Ir"}, "method": {"name": "r²SCAN", "program": "dft", "known_error": "These runs use's own PAW data, which differ from the ground state's."}, "notes": ["Spin–orbit coupling is left out, which can move the gradients at and beside Ir. In our tests it moved some heavy elements' by next to nothing, and Bi's in Bi₂Se₃ by over half."], "caution": "Some of these results are doubtful; see the notes after them.", "structure": {"cell": {"a": 6.441, "b": 6.397, "c": 8.766, "beta": 93.6}, "sites": [["Ir", "2a", 0, 0.1157, 0], ["Ir", "2a", 0.482, 0.3791, 0.3361], ["Ga", "2a", 0.1462, 0.441, 0.1553], ["Ga", "2a", 0.1439, 0.2484, 0.4381], ["Ga", "2a", 0.3425, 0.2515, 0.8881], ["Ga", "2a", 0.3624, 0.9393, 0.6683], ["Ga", "2a", 0.551, 0.3734, 0.6226], ["Ga", "2a", 0.6304, 0.9729, 0.9621], ["Ga", "2a", 0.8041, 0.2252, 0.2279], ["Ga", "2a", 0.8244, 0.437, 0.8979], ["Ga", "2a", 0.9729, 0.1681, 0.7038]], "relaxed_in": "r²SCAN", "starting_structure": "a measured one from the Crystallography Open Database"}, "values": {"sites": {"Ir1": {"isomer_shift_mm_per_s": -0.33, "quadrupole_splitting_mm_per_s": 1.08, "Vzz_1e21_V_per_m2": 6.63, "asymmetry": 0.58, "Vzz_axis": "along c (towards a neighbouring Ga)"}, "Ir2": {"isomer_shift_mm_per_s": -0.2, "quadrupole_splitting_mm_per_s": -0.6, "Vzz_1e21_V_per_m2": -3.88, "asymmetry": 0.16, "Vzz_axis": "towards a neighbouring Ga"}}, "mean_isomer_shift_mm_per_s": -0.27}, "ground_state": {"method": "r²SCAN", "program": "dft", "energy_above_hull_meV_per_atom": 0, "magnetic_order": "none"}, "notes_on_the_results": {"notes": ["The parameters are for atoms at rest. Velocities are for the γ ray of 73 keV. The splitting has the sign of eQVzz, for the ground level's tabulated quadrupole moment Q of +751 mb (Stone, IAEA, INDC(NDS)-0833, 2021). A site's number counts its element's sites in the structure's order.", "At Ir2, a coarser mesh of k-points changes the quadrupole splitting by 0.03 mm/s.", "By Löwdin's projections in the DFT code, Ir1's d orbitals hold 8.08 electrons, and dxy + dx²−y² − (dxz + dyz)/2 − dz² is +0.02, with z along the axis of Vzz; Ir2's d orbitals hold 8.08 electrons, and dxy + dx²−y² − (dxz + dyz)/2 − dz² is −0.02, with z along the axis of Vzz. These counts move charge from anions to cations, so they compare only between sites with like neighbours, and to about 0.03 electron. A positive imbalance makes Vzz more positive, but uneven p orbitals, which aren't counted, often outweigh it.", "The isomer shift is against Ir metal, from the density at the nucleus by a straight line that is fitted to the measured shifts of 7 sites. So few sites make the known error itself unsure, and five of them are complex ions, which we calculated in salts of our own choice."]}, "run_times": {"this_property": ["r²SCAN single point with electric field gradients (22 atoms, 540 k-points): 4.8 min on 16 vCPUs (Intel Xeon).", "r²SCAN single point with electric field gradients on a coarser k-mesh as a check (22 atoms, 280 k-points): 76 s on 16 vCPUs (Intel Xeon).", "r²SCAN single point (22 atoms, 280 k-points): 57 s on 16 vCPUs (AMD EPYC).", "Together these used 1.9 vCPU-hours."]}}